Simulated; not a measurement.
{"formula": "C12H15ClO3", "space_group": "P2_1", "property": "effective masses", "method": {"name": "r²SCAN+rVV10 without spin–orbit coupling or phonons, as the bare bands' conductivity masses, averaged over each edge's carriers at 300 K", "program": "The DFT code and BoltzTraP2 26.3.1"}, "notes": ["A carrier's mass is the harmonic mean over directions.", "The distance to the next band is the least at one k-point, among the states within 0.1 eV of the edge.", "Coordinates of k are in the reciprocal axes of the conventional cell.", "The remaining notes are on the crystal's structure and ground state.", "In a crystal of molecules, the gap in r²SCAN+rVV10 was typically 35 to 45% narrower than by G₀W₀ in our tests."], "values": {"electron_mass_mₑ": 6.8, "electron_masses_by_direction_mₑ": {"along b": 3.6, "at 3° from the normal to the bc plane": 7.3, "at 3° from c": 42}, "electron_density_of_states_mass_mₑ": 6.9, "effective_density_of_conduction_states_at_300_K_per_cm3": 4.5e+20, "conduction_bottom_at": "Γ", "distance_to_the_next_conduction_band_eV": 0.0, "hole_mass_mₑ": 5.3, "hole_masses_by_direction_mₑ": {"along b": 3.2, "at 5° from the normal to the bc plane": 4.7, "at 5° from c": 24}, "hole_density_of_states_mass_mₑ": 6.7, "effective_density_of_valence_states_at_300_K_per_cm3": 4.4e+20, "valence_top_at": "zone-boundary point k = (0, 0, 0.5)", "distance_to_the_next_valence_band_eV": 0.01}, "structure": {"cell": {"a": 6.279, "b": 9.375, "c": 8.829, "beta": 90.4}, "sites": [["C", "2a", 0.0008, 0, 0.3774], ["C", "2a", 0.0572, 0.1475, 0.314], ["C", "2a", 0.1022, 0.145, 0.1437], ["C", "2a", 0.1704, 0.0611, 0.8275], ["C", "2a", 0.1849, 0.899, 0.3867], ["C", "2a", 0.2516, 0.2059, 0.3982], ["C", "2a", 0.2885, 0.9082, 0.0569], ["C", "2a", 0.304, 0.0635, 0.107], ["C", "2a", 0.3361, 0.0216, 0.9444], ["C", "2a", 0.3977, 0.9585, 0.4314], ["C", "2a", 0.4435, 0.1092, 0.3705], ["C", "2a", 0.4951, 0.1079, 0.2011], ["H", "2a", 0.0339, 0.6002, 0.9185], ["H", "2a", 0.042, 0.221, 0.7277], ["H", "2a", 0.0514, 0.5133, 0.5046], ["H", "2a", 0.0782, 0.7184, 0.668], ["H", "2a", 0.1296, 0.4492, 0.6847], ["H", "2a", 0.1207, 0.2556, 0.1065], ["H", "2a", 0.133, 0.8584, 0.0485], ["H", "2a", 0.2195, 0.2123, 0.5195], ["H", "2a", 0.2851, 0.3138, 0.3581], ["H", "2a", 0.4173, 0.8377, 0.0901], ["H", "2a", 0.3715, 0.5366, 0.822], ["H", "2a", 0.3969, 0.9632, 0.5559], ["H", "2a", 0.4181, 0.6505, 0.5675], ["H", "2a", 0.4556, 0.7156, 0.8324], ["H", "2a", 0.4801, 0.3813, 0.6003], ["O", "2a", 0.0564, 0.9742, 0.7651], ["O", "2a", 0.1622, 0.7699, 0.3662], ["O", "2a", 0.1636, 0.2, 0.8007], ["Cl", "2a", 0.407, 0.5296, 0.1382]], "relaxed_in": "r²SCAN+rVV10", "starting_structure": "a measured one from the Crystallography Open Database"}, "ground_state": {"method": "r²SCAN+rVV10", "program": "dft", "energy_above_hull_meV_per_atom": 169, "magnetic_order": "none"}, "notes_on_the_results": {"notes": ["The valence band comes within 0.02 eV of its top at Γ too.", "The remaining notes are on the crystal's structure and ground state.", "Its volume ends 7% smaller than in the measured structure from which it began. The calculation leaves out thermal and zero-point expansion."], "on_the_method": {"known_error": "We have no test on crystals of molecules or on bands as narrow as its electrons' and holes', whose masses depend strongly on the functional, and whose real carriers often hop as small polarons."}}, "run_times": {"this_property": ["r²SCAN+rVV10 single point with band energies, 5 runs (62 atoms, 24 k-points): from 34 s (bands at 38 k-points) to 2.0 min (bands at 320 k-points) on 16 vCPUs, summing to 6.0 min.", "BoltzTraP2, band interpolation and Boltzmann transport (62 atoms, 8 bands, 465 irreducible k-points): 4 s on 4 vCPUs (AMD EPYC).", "Together these used 95 vCPU-minutes."]}}